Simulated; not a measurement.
{"formula": "Li2Ti6O13", "space_group": "C2/m", "property": "point defect", "of": {"defect": "Er on Li's site"}, "method": {"name": "HSE06 supercell at one k-point, with the atoms held where r²SCAN left them after a search in PBEsol, and corrected for its size, with the 4f electrons of Er held in the core, as many as Er³⁺ has", "program": "VASP 6.6.1, with our DFT code for the band gap and the permittivities, and pydefect 0.10.1 for the correction", "known_error": "This sort of defect wasn't checked systematically, but donors' levels deeper than 0.1 eV were 0.3 eV from measured ones on average, and anion vacancies' 0.5 eV; any level at which the 4f shell of Er gains or loses an electron is missing, and so is any charge that needs one."}, "notes": ["Charges from +2 to 0 were calculated, in a supercell of 63 atoms whose images lie 9.5 Å apart. There, at one mean-value k-point, away from Γ, VASP relaxed ten defect structures with PBEsol, and then, with r²SCAN, the best at each charge that the defect held. A relaxation stops, often at its first step in the second functional, once it is predicted to gain under 4 meV more in the first or 8 meV in the second, and that gain is counted. One that runs out of steps may have up to 50 meV left. The size correction (after Kumagai and Oba) uses a static permittivity of 15 to 43 by axis.", "The 4f electrons of Er are held in the core, so any band edge, level or trapping that they would bring is left out.", "Only the nearest neighbours are listed, so longer bonds may be left out.", "In such a compound of Ti, HSE06's gap may be too wide as well as too narrow, and the levels' depths err with it.", "The remaining notes are on the crystal's structure and ground state.", "In a wide-gap oxide of Ti, V, Nb, Ta, Mo or W, the gap in r²SCAN is typically 0 to 15% below the measured edge of absorption, by our tests."], "caution": "Some of these results are doubtful; see the notes after them.", "structure": {"cell": {"a": 15.377, "b": 3.743, "c": 9.163, "beta": 99.5}, "sites": [["Li", "4i", 0.049, 0, 0.7527], ["Ti", "4i", 0.115, 0, 0.0939], ["Ti", "4i", 0.167, 0, 0.4354], ["Ti", "4i", 0.2295, 0, 0.7711], ["O", "2a", 0, 0, 0], ["O", "4i", 0.0736, 0, 0.2879], ["O", "4i", 0.1292, 0, 0.6129], ["O", "4i", 0.1584, 0, 0.9049], ["O", "4i", 0.2389, 0, 0.2432], ["O", "4i", 0.2958, 0, 0.5725], ["O", "4i", 0.3531, 0, 0.8878]], "relaxed_in": "r²SCAN", "starting_structure": "a measured one from the Crystallography Open Database"}, "values": {"host_band_gap_eV": 4.63, "stable_charges": [2, 1, 0], "further_charges_may_be_stable": true, "transition_levels": [{"charges": "+2/+1", "above_valence_band_eV": 4.01, "below_conduction_band_eV": 0.62}, {"charges": "+1/0", "above_valence_band_eV": null, "below_conduction_band_eV": null}]}, "ground_state": {"method": "r²SCAN", "program": "our DFT code", "energy_above_hull_meV_per_atom": 27, "magnetic_order": "none"}, "notes_on_the_results": {"notes": ["VASP then ran HSE06 on two of the defect's structures and on the perfect cell, with the atoms held. Those are the states that were stable in r²SCAN or might become so, and the hybrid hasn't tested any other charge. The valence-band top is the perfect cell's highest level, moved by r²SCAN's step from its k-point to the true top, and the gap of 4.6 eV is HSE06's by our DFT code.", "As the Fermi level rises through the gap, the defect's charge goes from +2 to +1, then 0. (+2/+1) lies 4.01 eV above the valence-band top and 0.62 eV below the conduction-band bottom. (+1/0) isn't settled: at a charge of 0, a further electron may well be held like the one before it, but this method can't show by how much. It isn't known whether the defect can turn negative.", "Counting from the valence-band top, the study from r²SCAN's energies, in the same gap, has (+2/+1) at 3.94 eV; (+1/0) not settled. That study's energy at a charge of +1 isn't plain r²SCAN's, whose self-interaction tends to spread a carrier. The trapped electron's energy is taken from its orbital, as calculated in the same structure without that carrier.", "At a charge of +2, it has 4 O at 2.15 to 2.32 Å, where Li had 4 O at 1.86 to 2.50 Å, and lies 1.3 Å off the site. At a charge of +1, with one unpaired electron and 77% of the atoms' spin on one Ti, it has 4 O at 2.15 to 2.35 Å, where Li had 4 O at 1.86 to 2.50 Å, and lies 1.3 Å off the site.", "At a charge of +1, HSE06 leaves a force of 0.8 eV/Å, net of any in the perfect cell, on an atom, so that state might gain up to some tenths of an eV by relaxing. With self-interaction taken out, the study in r²SCAN traps an electron 0.69 eV from the conduction-band bottom, at a charge of +1. Methods can differ by half an eV or more on such a carrier, even on one structure."]}, "run_times": {"this_property": ["Our DFT code, r²SCAN single point (21 atoms, 36 k-points): 12 s on 4 vCPUs (Intel Xeon).", "Our DFT code, HSE06 single point with band energies (21 atoms, 25 k-points, bands at 5 k-points): 92 s on 16 vCPUs (Intel Xeon).", "Our DFT code, r²SCAN single point with band energies (21 atoms, 80 k-points, bands at 4 k-points): 22 s on 4 vCPUs (Intel Xeon).", "Our DFT code, r²SCAN DFPT Γ-point phonons, permittivity and Born charges with their ground state (21 atoms, 36 k-points, further k-points of its own for the field's response): 48 s on 16 vCPUs (AMD EPYC).", "pydefect, finite-size charge corrections, 12 runs: 2 to 5 s each on 4 vCPUs, summing to 31 s.", "Its runs, timed or not, include those on the perfect crystal, and the semilocal search for the defect's structures."]}}